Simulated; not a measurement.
{"formula": "K2BaNpSe4", "space_group": "P2/m", "property": "Mössbauer parameters", "of": {"nucleus": "237Np"}, "method": {"name": "r²SCAN+rVV10", "program": "dft", "known_error": "In our tests its isomer shifts missed 6 measured ones by 6 mm/s on average, of a range of 92."}, "notes": ["The parameters are for atoms at rest. They are calculated with harder PAW data than usual. Velocities are for the γ ray of 59.54 keV. The coupling is eQVzz, for the ground level's tabulated quadrupole moment Q of +3886 mb (Stone, IAEA, INDC(NDS)-0833, 2021).", "The isomer shift is against NpAl₂, from the density at the nucleus by a straight line that is fitted to the measured shifts of 6 sites. So few sites, of which only one is in a metal, make the known error itself unsure. The one of Np(VI) was missed by 16 mm/s when it was left out of the fit. We haven't compared this nucleus's calculated couplings with measured ones.", "Spin–orbit coupling is left out, which can move the gradients at and beside Np. In our tests it moved some heavy elements' by next to nothing, and Bi's in Bi₂Se₃ by over half.", "The gradients are those of the magnetic state, whose order, uneven filling of the orbitals or slight distortion can give a site a gradient or an asymmetry that the structure's symmetry forbids.", "The remaining notes are on the crystal's structure and ground state.", "A partly filled 5f shell has several states in r²SCAN, and a calculation can end in one that is up to 0.1 eV per atom above the lowest, with another gap and another ranking of the magnetic orders.", "The ground state's moments on neptunium are the spins alone, without the orbital moments that spin–orbit coupling brings. The real moments on neptunium, and their order, may be quite different, or they may vanish.", "r²SCAN puts the filled 5f levels of neptunium too high and the empty ones too low, so the real gap may be much wider than r²SCAN's.", "r²SCAN+rVV10 can choose the wrong magnetic order, or give one to a crystal that really has none."], "caution": "The crystal's structure or ground state is in some doubt; see the notes after the results.", "values": {"sites": {"Np": {"isomer_shift_mm_per_s": 2, "quadrupole_coupling_mm_per_s": null}}}, "structure": {"cell": {"a": 7.89, "b": 4.395, "c": 7.882, "beta": 108.5}, "sites": [["K", "1a", 0, 0, 0], ["K", "1e", 0.5, 0.5, 0], ["Ba", "1f", 0, 0.5, 0.5], ["Np", "1g", 0.5, 0, 0.5], ["Se", "2m", 0.2782, 0, 0.7161], ["Se", "2n", 0.2892, 0.5, 0.2915]], "relaxed_in": "r²SCAN+rVV10", "starting_structure": "a calculated one from the Alexandria database"}, "ground_state": {"method": "r²SCAN+rVV10", "program": "dft", "energy_above_hull_meV_per_atom": 51, "magnetic_order": "ferromagnetic", "kind_of_order_is_decided_in_this_method": false}, "notes_on_the_results": {"notes": ["At Np the calculation gives a quadrupole coupling eQVzz of −32.29 mm/s, from Vzz = −16.5 at 19° to its shortest bond (to Se) and η = 0.44, with Vzz in 10²¹ V/m².", "No quadrupole coupling is given as a value, since the f shell may be partly filled, and this calculation can't be relied on for which of its orbitals are filled.", "No hyperfine field is given, since at Np it usually comes mostly from the 5f electrons' orbital moment, which needs spin–orbit coupling.", "The remaining notes are on the crystal's structure and ground state.", "The magnetic order is undecided, since the states that were compared may fill their orbitals differently."]}, "run_times": {"this_property": ["r²SCAN+rVV10 single point with electric field gradients (8 atoms, 144 k-points, spin-polarised, 800 eV cutoff): 92 s on 16 vCPUs (AMD EPYC)."]}}